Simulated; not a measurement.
{"formula": "FeAlIrO6", "space_group": "P-31c", "property": "plasma frequency and Fermi velocity", "method": {"name": "r²SCAN+U (U = 2.5 eV on Fe)", "program": "The DFT code and BoltzTraP2 26.3.1", "known_error": "In our tests on 28 metals, its plasma frequencies missed the measured ones by 13% in the median and were mostly too high, most of all in the magnets Fe and FeSn, at 1.7 and 2.6 times the measured."}, "notes": ["BoltzTraP2 interpolated the bands from 390 irreducible k-points. The sums over the Fermi surface are at 300 K, without spin–orbit coupling. The plasma frequency is Drude's, unscreened. All electrons are taken to have one mean free path λ, which isn't calculated. Correlations that make electrons heavier are left out.", "These figures depend on the U, and this method can leave a real Mott insulator metallic.", "These are the figures of the magnetic order that is given, and can change much with that order.", "The remaining notes are on the crystal's structure and ground state.", "A non-collinear magnetic order, of which none was calculated, may be lower.", "The ground state's two gaps alone don't show whether spin–orbit coupling has inverted the bands.", "The magnetic orders were compared without spin–orbit coupling, which is strong on Ir, and can change which is lowest.", "r²SCAN+U can choose the wrong magnetic order, or give one to a crystal that really has none."], "caution": "Some of these results are doubtful; see the notes after them.", "values": {"plasma_frequency_eV": 0.47, "rms_fermi_velocity_1e5_m_per_s": 1.2, "resistivity_times_mean_free_path_1e-16_ohm_m2": 324, "lowest_plasma_frequency_eV": 0.39, "highest_plasma_frequency_eV": 0.5, "resistivity_times_mean_free_path_along_best_axis_1e-16_ohm_m2": 293, "resistivity_times_mean_free_path_along_worst_axis_1e-16_ohm_m2": 409, "spin_polarisation_of_current_percent": 58}, "structure": {"cell": {"a": 4.893, "c": 8.657}, "sites": [["Fe", "2b", 0, 0, 0], ["Al", "2c", "1/3", "2/3", 0.25], ["Ir", "2d", "2/3", "1/3", 0.25], ["O", "12i", 0.006, 0.3486, 0.131]], "relaxed_in": "r²SCAN+U (U = 2.5 eV on Fe)", "starting_structure": "a calculated one from the Alexandria database"}, "ground_state": {"method": "r²SCAN+U", "program": "dft", "energy_above_hull_meV_per_atom": 78, "magnetic_order": "ferrimagnetic", "kind_of_order_is_decided_in_this_method": false}, "notes_on_the_results": {"notes": ["The plasma frequency is 0.50 eV in the ab plane and 0.39 along c, with a root mean square of 0.47.", "The resistivity times λ is 293 × 10⁻¹⁶ Ω m² in the ab plane and 409 along c, with a harmonic mean of 324.", "The mean plasma frequency is 0.42 eV for the majority spin and 0.21 eV for the minority spin, which add in squares. In these sums the two spins have 0.02 and 0.04 states per eV and atom, with root-mean-square velocities of 1.83 and 0.68 × 10⁵ m/s. With one relaxation time, the current's spin polarisation is 58%, in favour of the majority spin.", "In this method it has few carriers, whose number rests on a slight overlap of the bands, so these figures are only rough.", "The remaining notes are on the crystal's structure and ground state.", "The magnetic order is undecided, since the lowest states are too close to rank with confidence.", "The gap depends on the order: in r²SCAN+U and on the same k-points, another state, with opposed spins and no net moment, has a gap of 0.40 eV.", "The crystal comes out as a metal with its U, which suits insulators: a U favours moments, and an order of charges or orbitals that would open a gap can be missed."]}, "run_times": {"this_property": ["r²SCAN+U single point with band energies, 5 runs (18 atoms, 600 k-points, spin-polarised): from 19 s (bands at 72 k-points) to 33 s (bands at 390 k-points) on 16 vCPUs (AMD EPYC), summing to 2.4 min.", "BoltzTraP2, band interpolation and Boltzmann transport, 3 runs (18 atoms, 5 bands): from 3 s (72 irreducible k-points) to 5 s (390 irreducible k-points) on 4 vCPUs (Intel Xeon), summing to 12 s.", "Together these used 40 vCPU-minutes."]}}